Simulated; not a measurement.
{"formula": "YbPdSb", "space_group": "Pnma", "property": "Mössbauer parameters", "of": {"nucleus": "121Sb"}, "method": {"name": "r²SCAN", "program": "dft", "known_error": "In our tests its isomer shifts missed 16 measured ones by 0.5 mm/s on average, and its quadrupole couplings missed 83 measured ones of various elements, three of them Sb's, by 10% in the median."}, "notes": ["The parameters are for atoms at rest. Velocities are for the γ ray of 37.13 keV. The coupling is eQVzz, for the ground level's tabulated quadrupole moment Q of −543 mb (Stone, IAEA, INDC(NDS)-0833, 2021).", "The isomer shift is against InSb, from the density at the nucleus by a straight line that is fitted to the measured shifts of 16 sites. In our tests that line put InSb itself at +0.47 mm/s, and not at zero. How well it ranks similar crystals hasn't been tested.", "Spin–orbit coupling is left out, which can move the gradients at and beside Yb and Sb. In our tests it moved some heavy elements' by next to nothing, and Bi's in Bi₂Se₃ by over half.", "The remaining notes are on the crystal's structure and ground state.", "r²SCAN binds trivalent Yb too weakly, by about 0.6 eV for each Yb atom beyond its usual error, and divalent YbCl₂ by 0.4, in our tests against measurement. It also puts Yb's filled 4f levels too high, which narrows the gap of a compound of divalent Yb or closes it."], "caution": "The crystal's structure or ground state is in some doubt; see the notes after the results.", "values": {"sites": {"Sb": {"isomer_shift_mm_per_s": 1.85, "quadrupole_coupling_mm_per_s": -3.87, "Vzz_1e21_V_per_m2": 8.83, "asymmetry": 0.26, "Vzz_axis": "at 69° to its shortest bond (to Pd)"}}}, "structure": {"cell": {"a": 7.281, "b": 4.607, "c": 7.889}, "sites": [["Yb", "4c", 0.0035, 0.25, 0.2067], ["Pd", "4c", 0.3141, 0.25, 0.9217], ["Sb", "4c", 0.2075, 0.25, 0.5944]], "relaxed_in": "r²SCAN", "starting_structure": "a calculated one from the Materials Project"}, "ground_state": {"method": "r²SCAN", "program": "dft", "energy_above_hull_meV_per_atom": 0, "magnetic_order": "none"}, "notes_on_the_results": {"notes": ["By Löwdin's projections, Sb's valence shell holds 1.36 s and 3.61 p electrons, of which the p orbital along the axis of Vzz holds 1.15 electrons, and the two across it 1.23 each on average. These counts move charge from anions to cations, so they compare only between sites with like neighbours, and to about 0.03 electron. In our tests an imbalance of under 0.2 electron followed the gradient poorly. In a few test crystals an s electron was worth about −19 mm/s of shift, and a p electron +1.", "The remaining notes are on the crystal's structure and ground state.", "Spin–orbit coupling takes the ground state's density of states at the Fermi level from 0.91 to 2.66 per eV per atom. So large a change may come from a sharp peak, and is then unreliable."]}, "run_times": {"this_property": ["r²SCAN single point with electric field gradients (12 atoms, 672 k-points): 39 s on 16 vCPUs (AMD EPYC).", "r²SCAN single point with electric field gradients (12 atoms, 320 k-points): 61 s on 4 vCPUs (AMD EPYC).", "r²SCAN single point (12 atoms, 320 k-points): 71 s on 4 vCPUs (AMD EPYC).", "Together these used 19 vCPU-minutes."]}}